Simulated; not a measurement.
{"formula": "CaAg2HfF8", "space_group": "Pmmm", "property": "elastic stiffness", "method": {"name": "r²SCAN, from the stresses under strains of about 1% with the atoms relaxed, at 0 K", "program": "dft", "known_error": "In our tests of r²SCAN on semiconductors and insulators without moments, the bulk modulus was typically 6% from the measured one (167 crystals), and the shear modulus 4%, mostly too high (57)."}, "notes": ["The constants are the independent ones, in Voigt's notation, with x along a and y in the plane of a and b.", "The first three moduli are a polycrystal's, as Hill's means of Reuss's and Voigt's bounds, and they give the sound speeds and the Debye temperature. The hydrostatic bulk modulus is a single crystal's, in the limit of zero pressure. The minimum conductivity is Cahill's estimate of what vibrations alone would carry in the same solid fully disordered, at high temperature, and isn't the crystal's.", "An elastically stable crystal can still have unstable vibrations.", "The values leave out spin–orbit coupling.", "The remaining notes are on the crystal's structure and ground state.", "r²SCAN puts Cu's and Ag's filled d levels too high, so such a compound's gap is typically 1 to 2 eV too narrow, and can close."], "structure": {"cell": {"a": 3.716, "b": 5.876, "c": 7.596}, "sites": [["Ag", "2q", 0, 0, 0.2355], ["Ca", "1f", 0.5, 0.5, 0], ["Hf", "1h", 0.5, 0.5, 0.5], ["F", "2m", 0, 0.2725, 0], ["F", "2n", 0, 0.3044, 0.5], ["F", "4v", 0.5, 0.2898, 0.2826]], "relaxed_in": "r²SCAN", "starting_structure": "a calculated one from the Alexandria database"}, "values": {"bulk_modulus_GPa": 78.8, "shear_modulus_GPa": 28.1, "young_modulus_GPa": 75.3, "poisson_ratio": 0.34, "elastically_stable": true, "elastic_constants_GPa": {"C11": 153, "C12": 51.1, "C13": 62.8, "C22": 120, "C23": 50.1, "C33": 115, "C44": 18.0, "C55": 40.2, "C66": 17.8}, "density_g_per_cm3": 5.87, "hydrostatic_bulk_modulus_GPa": 78.0, "bulk_modulus_bounds_GPa": [78.0, 79.6], "shear_modulus_bounds_GPa": [26.0, 30.2], "universal_anisotropy_index": 0.81, "bulk_over_shear_modulus": 2.8, "young_moduli_along_x_y_z_GPa": [113, 93.8, 80.6], "linear_compressibilities_along_x_y_z_per_TPa": [2.79, 5.04, 5.0], "longitudinal_sound_speed_km_per_s": 4.45, "transverse_sound_speed_km_per_s": 2.19, "mean_sound_speed_km_per_s": 2.46, "debye_temperature_K": 305, "minimum_lattice_thermal_conductivity_W_per_m_K": 0.85}, "ground_state": {"method": "r²SCAN", "program": "dft", "energy_above_hull_meV_per_atom": 66, "magnetic_order": "none"}, "run_times": {"this_property": ["r²SCAN relaxation in a fixed cell for the elastic constants, 6 runs (12 atoms, 108 k-points, 5 steps): 10 to 14 s each on 16 vCPUs (AMD EPYC), summing to 78 s.", "r²SCAN relaxation in a fixed cell for the elastic constants (12 atoms, 108 k-points, 3 steps): 21 s on 4 vCPUs (AMD EPYC).", "Together these used 22 vCPU-minutes."]}}